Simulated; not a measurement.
{"formula": "IrTeSe2", "space_group": "P1", "property": "relaxed structure and formation energy", "method": {"name": "r²SCAN", "program": "dft", "known_error": "On compounds other than oxides and halides in our tests, it missed measured formation enthalpies by 0.06 eV per atom and volumes by 1.6% on average. Its competing phases and elements may have used any of our builds. Put on one zero, their energies agreed within 0.13 meV per atom in nine of ten, but about one magnetic run in fifty ended in another state."}, "notes": ["A learned potential took the relaxation's first steps, and DFT finished it. No distortion of lower symmetry was looked for, except any that an order of spins or orbitals brings, so the crystal may be unstable against one.", "The values with spin–orbit coupling rest on a further run, with no atom moved. All the others leave it out.", "The hull is built from a list of measured and predicted phases of these elements, in the same method. Most of those were relaxed by a learned potential and then loosely by DFT, which in a few left the potential's cell as it was.", "In our tests the cohesive energies of 22 transition metals missed by 0.4 eV per atom on average, and a compound carries its elements' errors in proportion.", "A label such as Ir1 counts that element's sites, in the structure's order.", "The formation energy is relative to fcc Ir, trigonal Te and trigonal Se.", "Our list of phases has no other structure of this formula, so none was compared."], "caution": "Some of these results are doubtful; see the notes after them.", "values": {"formation_energy_eV_per_atom": -0.227, "energy_above_hull_meV_per_atom": 92, "cohesive_energy_eV_per_atom": 3.84, "band_gap_eV": 0.0, "states_at_fermi_level_per_eV_per_atom": 0.03, "unenhanced_sommerfeld_coefficient_mJ_per_K2_per_mol_of_atoms": 0.07, "density_g_per_cm3": 8.08, "volume_Å3_per_atom": 24.54, "magnetic_order": "none", "formation_energy_with_spin_orbit_eV_per_atom": -0.219, "band_gap_with_spin_orbit_eV": 0.0, "states_at_fermi_level_with_spin_orbit_per_eV_per_atom": 0.03, "dimensions_of_bonding": 3, "is_polar": true, "nearest_neighbours_Å": {"Se–Se": 2.43, "Ir–Se": 2.49, "Te–Se": 2.59}, "neighbours": {"Ir1 and Ir2": "4 Se at 2.49 to 2.55 Å and 2 Te at 2.61 to 2.68 Å", "Te1 and Te2": "1 Se at 2.59 to 2.73 Å and 2 Ir at 2.61 to 2.68 Å", "Se1 and Se4": "1 Se at 2.43 Å and 2 Ir at 2.49 to 2.55 Å", "Se2 and Se3": "2 Ir at 2.49 to 2.55 Å and 1 Te at 2.59 to 2.73 Å"}, "shortest_distances_of_other_pairs_Å": {"Ir–Ir": 3.82}, "lowest_mixture_of_other_formulas": [{"formula": "Ir3Se8", "space_group": "R-3", "share_of_atoms": 0.66, "formation_energy_eV_per_atom": -0.354, "structure_is_from": "the Materials Project"}, {"formula": "IrTe3", "space_group": "P2_1/c", "share_of_atoms": 0.28, "formation_energy_eV_per_atom": -0.301, "structure_is_by_analogy": true}, {"formula": "Te2Se", "space_group": "C2", "share_of_atoms": 0.06, "formation_energy_eV_per_atom": -0.015, "structure_is_from": "our own calculations"}], "energy_above_that_mixture_meV_per_atom": 92}, "structure": {"cell": {"a": 5.196, "b": 6.092, "c": 6.864, "alpha": 64.72, "beta": 88.47, "gamma": 88.09}, "sites": [["Ir", "1a", 0, 0, 0], ["Ir", "1a", 0.0022, 0.6928, 0.6147], ["Te", "1a", 0.2127, 0.3868, 0.9888], ["Te", "1a", 0.688, 0.9821, 0.3121], ["Se", "1a", 0.1871, 0.0553, 0.6345], ["Se", "1a", 0.2782, 0.7183, 0.3035], ["Se", "1a", 0.8033, 0.6464, 0.9736], ["Se", "1a", 0.8185, 0.3079, 0.6428]], "relaxed_in": "r²SCAN", "before_relaxation": {"source": "a calculated one from the Alexandria database", "space_group": "P1", "cell": {"a": 5.215, "b": 6.132, "c": 6.904, "alpha": 64.87, "beta": 88.54, "gamma": 88.34}, "sites": [["Ir", "1a", 0, 0, 0], ["Ir", "1a", 0.0018, 0.692, 0.6149], ["Te", "1a", 0.2164, 0.3866, 0.9884], ["Te", "1a", 0.6886, 0.9835, 0.3126], ["Se", "1a", 0.1882, 0.0538, 0.6346], ["Se", "1a", 0.2756, 0.7184, 0.3024], ["Se", "1a", 0.8034, 0.6459, 0.9741], ["Se", "1a", 0.8169, 0.3073, 0.6441]]}}, "notes_on_the_results": {"notes": ["The states at the Fermi level are averaged over about 0.1 eV. Its bands overlap so little that this average may be what gives it most of them, so they and the Sommerfeld coefficient are only rough.", "Through its 4 Se, each Ir shares an edge with 1 Ir, and corners with 2 Ir (Ir–Se–Ir 99 to 102°). That count leaves out Te.", "No lower state came from starting with parallel spins.", "It has no gap, as the valence and conduction bands overlap, by at least 0.05 eV.", "With spin–orbit coupling it has no gap, as the valence and conduction bands overlap by at least 0.07 eV. Without it there is none, as they overlap by at least 0.05 eV. The two overlaps come from different k-points, so a change in them needn't all be the coupling's.", "Its bands, in r²SCAN, touch or overlap only slightly, and that functional can close a real gap."]}, "run_times": {"relaxation_and_ground_state": ["The learned potential PET-MAD, first guess at the structure, which DFT may not use (8 atoms): 19 s on 4 vCPUs (AMD EPYC).", "r²SCAN single point, 2 runs (8 atoms): 24 s (160 k-points, light settings) and 58 s (60 k-points, spin-polarised) on 4 vCPUs (Intel Xeon).", "r²SCAN single point, 4 runs (8 atoms): from 10 s (288 k-points) to 17 s (480 k-points) on 16 vCPUs (AMD EPYC), summing to 49 s.", "r²SCAN relaxation (8 atoms, 216 k-points, 7 steps): 22 s on 16 vCPUs (AMD EPYC).", "r²SCAN single point with band energies, 3 runs (8 atoms, 240 k-points): from 11 s (bands at 29 k-points) to 27 s (bands at 594 k-points) on 16 vCPUs (AMD EPYC), summing to 54 s.", "r²SCAN single point with density of states (8 atoms, 120 k-points, 960-point k-mesh for the density of states): 21 s on 16 vCPUs (AMD EPYC).", "r²SCAN+SOC single point with density of states (8 atoms, 120 k-points, 960-point k-mesh for the density of states): 81 s on 16 vCPUs (AMD EPYC).", "r²SCAN+SOC single point with band energies (8 atoms, 120 k-points, bands at 13 k-points): 19 s on 16 vCPUs (AMD EPYC).", "Together these used 72 vCPU-minutes."]}}